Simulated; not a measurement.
{"formula": "CsKCuSb", "space_group": "Cmcm", "property": "refractive index and optical absorption", "method": {"name": "r²SCAN+rVV10 by independent particles, moved to HSE06's gap, without excitons, local fields, phonons or spin–orbit coupling", "program": "dft", "known_error": "In our tests on 54 crystals with direct gaps over 1.2 eV, it missed the refractive index measured below the gap by 3% on average, while Abbe numbers were about a quarter too high, and absorption near the edge was often only half the measured."}, "notes": ["If p, d or f levels of Sb form a band edge, spin–orbit coupling mixes them, which can brighten a weak or forbidden transition, though not one that parity forbids, and can shrink the spread between polarisations.", "The onsets share the error of HSE06's gap. In our tests on 80 compounds of Cu or Ag, HSE06 missed the measured gap by 0.35 eV on average, and was usually too narrow.", "Coordinates of k are in the reciprocal axes of the conventional cell.", "The remaining notes are on the crystal's structure and ground state.", "Without spin–orbit coupling, a narrow gap in r²SCAN+rVV10 of a compound of Sb, Te, Hg or Tl can be too wide as well as too narrow."], "caution": "Some of these results are doubtful; see the notes after them.", "values": {"refractive_index_at_long_wavelengths": 2.55, "electronic_permittivity": 6.49, "refractive_index_at_589_nm": 3.19, "refractive_index_at_589_nm_by_polarisation": {"along a": 2.68, "along b": 3.06, "along c": 3.74}, "birefringence_at_long_wavelengths": 0.301, "birefringence_at_589_nm": 1.061, "abbe_number": null, "onset_of_direct_absorption_at_1_per_μm_eV": 2.1, "onset_above_band_gap_eV": 0.9, "onset_of_direct_absorption_at_10_per_μm_eV": 2.64, "direct_absorption_at_589_nm_per_μm": 1.0, "efficiency_of_an_ideal_solar_cell_0.5_μm_thick_by_direct_absorption_percent": 16.2}, "structure": {"cell": {"a": 6.087, "b": 14.523, "c": 6.273}, "sites": [["Cs", "4c", 0, 0.4191, 0.25], ["K", "4c", 0, 0.7624, 0.25], ["Cu", "4a", 0, 0, 0], ["Sb", "4c", 0, 0.1325, 0.25]], "relaxed_in": "r²SCAN+rVV10", "starting_structure": "a guess, made by putting other elements into a known structure and scaling its cell"}, "ground_state": {"method": "r²SCAN+rVV10", "program": "dft", "energy_above_hull_meV_per_atom": 34, "magnetic_order": "none"}, "notes_on_the_results": {"notes": ["Every transition is moved up by 0.44 eV, which makes the least direct gap 1.33 eV, as in HSE06. The band gap in HSE06 is 1.20 eV, and without phonons nothing is absorbed between the two.", "The transition across r²SCAN+rVV10's least direct gap, at the zone-boundary point k = (0, 1, 0), is weak: its Kane energy 2|p|²/m is 0.17 eV, as a mean over polarisations (0.50 along a, 0.00 along b and 0.00 along c). The first transition at that point whose mean Kane energy is 1 eV or more lies 0.86 eV higher.", "Direct absorption that is under 1 per μm, but can still matter in a thick piece, begins at the least direct gap of 1.33 eV.", "Some polarisation reaches 1 per μm at 1.95 eV, and at 2.60 eV all of them do, a spread of 0.65 eV. By axis, it is first reached at 2.37 eV along a, 2.60 eV along b and 1.95 eV along c.", "Up to 8 eV, the mean ε₂, smoothed by 0.1 eV, has a peak of 11 at 3.3 eV.", "Light of 589 nm lies above the direct gap, so the index there is the real part of a complex one, which we haven't tested and which can change fast with the wavelength. The mean index rises by 0.3613 from 656 to 486 nm, for an Abbe number of 6.1, which doesn't count, since the crystal absorbs at or near those wavelengths.", "Sunlight (AM1.5G) offers 40.0 mA/cm² above the band gap of 1.20 eV, of which a film 500 nm thick on a mirror, with no reflection at its front, absorbs 19.8 by direct transitions. With only the radiative loss of a perfect absorber with that gap, a film's efficiency would be 16.2%.", "The remaining notes are on the crystal's structure and ground state.", "The crystal's relaxation began in space group P2_1/m with 8 atoms in the primitive cell, and ended within 0.03 Å of the higher symmetry of space group Cmcm."]}, "run_times": {"this_property": ["HSE06 single point (8 atoms, 60 k-points): 27 s on 16 vCPUs (Intel Xeon).", "r²SCAN+rVV10 single point with independent-particle optics (8 atoms, 120 k-points, 60-point k-mesh for the optics, 100 bands, k·p interpolation between the k-points): 1.7 min on 4 vCPUs (Intel Xeon).", "r²SCAN+rVV10 single point with independent-particle optics (8 atoms, 120 k-points, 1 k-point for the optics, 14 empty bands): 63 s on 4 vCPUs (Intel Xeon).", "Together these used 18 vCPU-minutes."]}}